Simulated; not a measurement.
{"formula": "NaICl2", "space_group": "R-3m", "property": "band gap", "method": {"name": "HSE06, without phonons or spin–orbit coupling, but for the values that name the coupling", "program": "dft", "known_error": "In our tests on 150 semiconductors to which it gave 1 to 4 eV, HSE06 missed the measured gap by 0.3 eV on average, and was up to about 1 eV too narrow in ionic ones."}, "notes": ["The change that spin–orbit coupling makes to the gap is from HSE06 made self-consistent with it.", "In our tests on 16 gaps under 4 eV, HSE06 with the coupling was 0.2 eV narrower than measured on average, and it can be 1 eV narrower in an ionic crystal.", "Coordinates of k are in the reciprocal axes of the conventional cell."], "values": {"band_gap_eV": 2.26, "gap_type": "indirect", "valence_top_at": "Γ", "conduction_bottom_at": "zone-boundary point k = (0, 0, 1.5)", "least_direct_gap_eV": 2.34, "least_direct_gap_at": "zone-boundary point k = (0, 0, 1.5)", "band_gap_with_spin_orbit_eV": 2.01, "least_direct_gap_with_spin_orbit_eV": 2.08}, "structure": {"cell": {"a": 4.27, "c": 23.417}, "sites": [["Na", "3a", 0, 0, 0], ["I", "3b", 0, 0, 0.5], ["Cl", "6c", 0, 0, 0.3902]], "relaxed_in": "r²SCAN+rVV10", "starting_structure": "a calculated one from the Alexandria database"}, "ground_state": {"method": "r²SCAN+rVV10", "program": "dft", "energy_above_hull_meV_per_atom": 40, "band_gap_eV": 1.43, "band_gap_with_spin_orbit_eV": 1.19, "magnetic_order": "none"}, "run_times": {"this_property": ["HSE06 single point with band energies (4 atoms, 196 k-points, bands at 2 k-points): 9 s on 16 vCPUs (AMD EPYC).", "HSE06 single point (4 atoms, 32 k-points): 5 s on 16 vCPUs (Intel Xeon).", "HSE06+SOC single point (4 atoms, 32 k-points): 9 s on 16 vCPUs (AMD EPYC).", "Together these used 6.1 vCPU-minutes."]}}